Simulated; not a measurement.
{"formula": "C13H22O", "space_group": "P2_1", "property": "band gap under pressure", "method": {"name": "r²SCAN+rVV10, from cells of slightly less and more volume with the shape and atoms relaxed, at 0 K", "program": "dft", "known_error": "In our tests of r²SCAN on nine mostly stiff crystals without moments, the gap's dE/d ln V was on average 1.0 eV from the measured one and its dE/dP 7 meV per GPa, though a soft crystal's error per GPa can be many times that."}, "notes": ["Its molecules, chains or layers are only weakly bound to one another, so the modulus, and any slope per GPa, is rough.", "The remaining notes are on the crystal's structure and ground state.", "In a crystal of molecules, the gap in r²SCAN+rVV10 was typically 35 to 45% narrower than by G₀W₀ in our tests."], "caution": "Some of these results are doubtful; see the notes after them.", "values": {"gap_slope_with_pressure_meV_per_GPa": -72.4, "gap_slope_with_log_volume_eV": 0.67, "least_direct_gap_slope_with_log_volume_eV": 0.64, "hydrostatic_bulk_modulus_GPa": 9.2}, "structure": {"cell": {"a": 7.165, "b": 6.105, "c": 13.088, "beta": 104.73}, "sites": [["C", "2a", 0.0114, 0, 0.2902], ["C", "2a", 0.0002, 0.0613, 0.859], ["C", "2a", 0.0575, 0.7566, 0.3125], ["C", "2a", 0.0915, 0.115, 0.7662], ["C", "2a", 0.0744, 0.7051, 0.4286], ["C", "2a", 0.1994, 0.6739, 0.1673], ["C", "2a", 0.2461, 0.683, 0.2875], ["C", "2a", 0.2529, 0.8133, 0.501], ["C", "2a", 0.2869, 0.5491, 0.002], ["C", "2a", 0.3535, 0.5635, 0.1221], ["C", "2a", 0.4171, 0.3392, 0.1703], ["C", "2a", 0.4215, 0.8106, 0.3479], ["C", "2a", 0.4371, 0.8041, 0.4652], ["H", "2a", 0.0041, 0.5401, 0.7928], ["H", "2a", -0.0192, 0.8844, 0.8638], ["H", "2a", 0.0547, 0.2585, 0.5479], ["H", "2a", 0.1208, 0.9641, 0.7279], ["H", "2a", 0.0915, 0.1121, 0.9355], ["H", "2a", 0.1203, 0.1092, 0.3379], ["H", "2a", 0.0864, 0.5275, 0.4394], ["H", "2a", 0.1266, 0.5377, 0.6922], ["H", "2a", 0.1573, 0.448, 0.9775], ["H", "2a", 0.1828, 0.8419, 0.136], ["H", "2a", 0.2286, 0.2016, 0.7931], ["H", "2a", 0.2277, 0.9897, 0.5069], ["H", "2a", 0.2974, 0.2222, 0.1535], ["H", "2a", 0.2525, 0.7112, 0.9668], ["H", "2a", 0.2665, 0.5129, 0.3154], ["H", "2a", 0.2838, 0.7491, 0.5815], ["H", "2a", 0.398, 0.476, 0.9689], ["H", "2a", 0.4098, 0.9843, 0.325], ["H", "2a", 0.4736, 0.3474, 0.256], ["H", "2a", 0.4429, 0.2493, 0.6651], ["H", "2a", 0.4804, 0.671, 0.1417], ["H", "2a", 0.5303, 0.2723, 0.1372], ["O", "2a", 0.4058, 0.3033, 0.4705]], "relaxed_in": "r²SCAN+rVV10", "starting_structure": "a measured one from the Crystallography Open Database"}, "ground_state": {"method": "r²SCAN+rVV10", "program": "dft", "energy_above_hull_meV_per_atom": 78, "band_gap_eV": 4.02, "magnetic_order": "none"}, "notes_on_the_results": {"notes": ["With 2% less and more volume (steps of 0.02 in ln V), and the shape and atoms relaxed, the pressure changes by +0.21 and −0.16 GPa, which is a bulk modulus of 9.2 GPa. Each 1% of volume changes a by 0.25%, b by 0.43% and c by 0.29%, and the angles too.", "The r²SCAN+rVV10 gap changes by −11 meV when squeezed and by +16 meV when stretched, so dE/d ln V is 0.67 eV and dE/dP is −72.4 meV per GPa.", "The least direct gap changes by −10 meV when squeezed and by +15 meV when stretched, so its dE/d ln V is 0.64 eV and its dE/dP is −69.8 meV per GPa.", "A slope of under 1 eV in the volume is within the method's error, so even its sign is unsure.", "The remaining notes are on the crystal's structure and ground state.", "Its volume ends 9% smaller than in the measured structure from which it began. The calculation leaves out thermal and zero-point expansion."]}, "run_times": {"this_property": ["r²SCAN+rVV10 relaxation in a fixed cell, 9 runs (72 atoms, 72 k-points): from 32 s (5 steps) to 3.0 min (8 steps) on 16 vCPUs, summing to 13 min.", "r²SCAN+rVV10 single point with band energies, 3 runs (72 atoms, 18 k-points, bands at 35 k-points): 14 to 22 s each on 16 vCPUs, summing to 50 s.", "Together these used 3.8 vCPU-hours."]}}